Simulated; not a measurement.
{"formula": "Ca3EuCl4F4", "space_group": "P4mm", "property": "magnetic ordering temperature, exchange couplings and magnons", "method": {"name": "r²SCAN+U (U = 5.4 eV on Eu) linear response, with a classical Monte Carlo", "program": "The DFT code and UppASD 6.0.2", "known_error": "It gave 0.5 to 2.9 times the measured one, and came within a quarter for none."}, "notes": ["These values belong to the calculated collinear order, which may well not be the real one, and another order would have others.", "The spins are turned slightly, with all the electrons free to relax, and the energy is mapped on E = −Σ J e·e over pairs of unit vectors, so a positive J favours parallel spins.", "The Curie–Weiss temperature is much rougher than an ordering temperature, and can have the wrong sign where couplings compete.", "A coupling's neighbours are the number of such pairs that an atom of its first site has, on average.", "With the same couplings, quantum spins S would have mean-field and Curie–Weiss temperatures (S + 1)/S times as large as these classical ones.", "The model leaves out the spins' dipolar energy, which matters where they order at a few kelvin.", "With a U the couplings and magnons may still be too strong. Classical spins order too low, which can hide that in the temperature.", "The remaining notes are on the crystal's structure and ground state.", "r²SCAN can make the volume of a compound of divalent Eu 5% too small.", "r²SCAN puts europium's filled 4f states too high, so the real gap may be much wider than r²SCAN's.", "r²SCAN can choose the wrong magnetic order, or give one to a crystal that really has none."], "caution": "Some of these results are doubtful; see the notes after them.", "values": {"curie_temperature_K": 1.3, "mean_field_temperature_K": 2.7, "curie_weiss_temperature_K": 2.7, "model_keeps_the_order": true, "magnon_bandwidth_meV": 0.3, "mean_spins_with_what_they_induce_μB": {"Eu": 7.0}, "chief_couplings": [{"pair": "Eu–Eu", "distance_Å": 3.93, "neighbours": 4, "J_meV": 0.13}, {"pair": "Eu–Eu", "distance_Å": 5.56, "neighbours": 4, "J_meV": 0.05}]}, "structure": {"cell": {"a": 3.93, "c": 13.743}, "sites": [["Ca", "1a", 0, 0, 0], ["Ca", "1a", 0, 0, 0.4884], ["Ca", "1b", 0.5, 0.5, 0.1898], ["Eu", "1b", 0.5, 0.5, 0.6924], ["Cl", "1a", 0, 0, 0.2664], ["Cl", "1a", 0, 0, 0.771], ["Cl", "1b", 0.5, 0.5, 0.4081], ["Cl", "1b", 0.5, 0.5, 0.9193], ["F", "2c", 0.5, 0, 0.0935], ["F", "2c", 0.5, 0, 0.5827]], "relaxed_in": "r²SCAN", "starting_structure": "a calculated one, made by putting other elements into a structure from the Materials Project or the Crystallography Open Database and relaxing it with the learned potential PET-OMat"}, "ground_state": {"method": "r²SCAN", "program": "dft", "energy_above_hull_meV_per_atom": 6, "magnetic_order": "ferromagnetic", "kind_of_order_is_decided_in_this_method": false}, "notes_on_the_results": {"notes": ["Europium's couplings are weak, so they can be sensitive to the PAW data, to the U, and to the orbitals on which that acts, which here are orthogonalised pseudo-atomic ones.", "In this calculation it is an insulator.", "All of one atom's couplings add up to: Eu +0.70 meV. The model fades them out between 7 and 14 Å, and each sum is of the faded ones, though the chief couplings are given whole.", "In the model this order is stable against every small turn, so no spiral, canting or other order lies lower.", "In one direction its order has next to no stiffness, since its layers or chains are hardly coupled or since couplings cancel, and a lone layer or chain of such spins never quite orders. So the Monte Carlo's figure is only an estimate: the temperature at which the order spreads across the finite sample that was simulated, or across one of its layers. Whether and where the real crystal orders would depend on its anisotropy and on quantum fluctuations, which are left out.", "The magnons are from linear spin-wave theory without anisotropy, and some spins twist almost freely, at least in one direction, so no stiffness is given for the long waves.", "The response is on a k-mesh of 128 points, with a smearing of 0.05 eV.", "The remaining notes are on the crystal's structure and ground state.", "The magnetic order is undecided, since the lowest states are too close to rank with confidence."]}, "run_times": {"this_property": ["r²SCAN+U single point (12 atoms, 64 k-points, spin-polarised, light settings): 23 s on 4 vCPUs (Intel Xeon).", "r²SCAN+U single point with exchange couplings (12 atoms, 128 k-points, spin-polarised): 3.5 min on 8 vCPUs (Intel Xeon).", "UppASD, classical Heisenberg Monte Carlo temperature scan with the model's ground state and spin waves (1 spin and 19 couplings per cell, supercells of some thousands of spins): 87 s on 2 vCPUs (AMD EPYC).", "Together these used 32 vCPU-minutes."]}}